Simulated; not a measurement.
{"formula": "Na2Sc2NpS6", "space_group": "C2/m", "property": "Bader charges", "method": {"name": "r²SCAN, with Bader's analysis of the density", "program": "our DFT code", "known_error": "In our tests on over 100 crystals, our DFT code's and VASP's mean charges of an element differed by 0.01 e in the median, and by about 0.3 e at most, in perchlorates, where our DFT code's match a calculation with all the electrons."}, "notes": ["A Bader charge is not an oxidation state: in a salt it's usually smaller, and in an alloy it also counts how the atoms share the space.", "Our own script averages the atoms' charges, and gives any maximum of the density on a bond between two like atoms of a non-metal or metalloid to those atoms.", "The values leave out spin–orbit coupling.", "The remaining notes are on the crystal's structure and ground state.", "A partly filled 5f shell has several states in r²SCAN, and a calculation can end in one that is up to 0.1 eV per atom above the lowest, with another gap and another ranking of the magnetic orders.", "The ground state's moments on neptunium are the spins alone, without the orbital moments that spin–orbit coupling brings. The real moments on neptunium, and their order, may be quite different, or they may vanish.", "r²SCAN puts the filled 5f levels of neptunium too high and the empty ones too low, so the real gap may be much wider than r²SCAN's.", "With spin–orbit coupling a gap in r²SCAN is usually too narrow, so it needn't be nearer the real one than the gap without.", "r²SCAN can choose the wrong magnetic order, or give one to a crystal that really has none."], "values": {"mean_charges_e": {"Na": 0.87, "Sc": 1.88, "Np": 2.04, "S": -1.26}, "mean_basin_volumes_Å3": {"Na": 9.5, "Sc": 10.2, "Np": 18.7, "S": 32.2}}, "structure": {"cell": {"a": 6.606, "b": 11.509, "c": 7.016, "beta": 108.36}, "sites": [["Na", "4g", 0, 0.1667, 0], ["Sc", "4h", 0, 0.3335, 0.5], ["Np", "2c", 0, 0, 0.5], ["S", "4i", 0.2692, 0, 0.2838], ["S", "8j", 0.2408, 0.1727, 0.7152]], "relaxed_in": "r²SCAN", "starting_structure": "a calculated one from the Alexandria database"}, "ground_state": {"method": "r²SCAN", "program": "our DFT code", "energy_above_hull_meV_per_atom": 19, "magnetic_order": "antiferromagnetic"}, "run_times": {"this_property": ["Our DFT code, r²SCAN single point with Bader charges (22 atoms, 96 k-points, spin-polarised): 95 s on 16 vCPUs (Intel Xeon)."]}}